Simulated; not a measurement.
{"formula": "Y3Sc7", "space_group": "C2/m", "property": "orbital make-up of the electronic states", "method": {"name": "r²SCAN, with Löwdin's projections of the states", "program": "our DFT code", "known_error": "In our tests on 61 crystals, our DFT code and VASP agreed within 0.05 eV on a centre and 1 point on a share nine times in ten, but another choice of orbitals often changes a share by 10 to 60% of itself, and typically moves a centre by 0.1 eV, or by 0.3 for an early metal's d and 0.7 for a metal's p."}, "notes": ["Our DFT code projects the states on free atoms' orbitals, made orthogonal by Löwdin's method, and our own script averages over energy, so counts and shares are approximate.", "A shell's centre is the mean energy of the middle 80% of its filled states, over all its element's atoms, and its marks are the means around their 10% and 90% points. Its count includes its share of the bonds, so a formally empty shell has one too.", "Energies are from the Fermi level, and states are counted down to −17 eV. A shell may have gaps between its marks, so its centre is a mean and needn't be a level. Weight in a distant band can pull a mark far out, and the centre too.", "Densities of states are of both spins, and are converged to about 5%, except beside narrow peaks and in dips. Those at the Fermi level are averaged over about 0.1 eV, so beside a steep edge they take in its tail.", "The rest of the states lies in shells that aren't named, such as most elements' outer s, or in no orbital, as between the atoms. Most metals' empty p shells aren't projected on, so their neighbours' counts and shares take in part of that weight.", "The d shells of Y and Sc are wide enough to take in part of the neighbours' states, so their weight in the filled states and at the Fermi level can be too high.", "The remaining notes are on the crystal's structure and ground state.", "r²SCAN can give a metal moments that are too large, or that the real one lacks, and can choose the wrong order."], "structure": {"cell": {"a": 17.399, "b": 4.94, "c": 6.723, "beta": 105.54}, "sites": [["Y", "2a", 0, 0, 0], ["Y", "4i", 0.1979, 0, 0.6016], ["Sc", "2c", 0, 0, 0.5], ["Sc", "4i", 0.1992, 0, 0.0979], ["Sc", "4i", 0.3993, 0, 0.1995], ["Sc", "4i", 0.4015, 0, 0.7026]], "relaxed_in": "r²SCAN", "starting_structure": "a calculated one from the Alexandria database"}, "values": {"filled_shells": {"Y 4d": {"electrons_per_atom": 2.3, "centre_eV": -0.97, "lower_mark_eV": -2.2, "upper_mark_eV": -0.2}, "Sc 3d": {"electrons_per_atom": 1.7, "centre_eV": -0.84, "lower_mark_eV": -1.9, "upper_mark_eV": -0.2}}, "states_at_the_fermi_level_per_eV_per_atom": 1.18, "mean_states_per_eV_per_atom_in_ranges_from_the_fermi_level": {"−1.5 to 0 eV": 1.23, "−0.3 to 0 eV": 1.23, "0 to 0.3 eV": 1.1, "0 to 1.5 eV": 1.7}, "shares_at_the_fermi_level_percent": {"Sc 3d": 57, "Y 4d": 28, "the rest": 15}, "states_at_the_fermi_level_per_eV_per_atom_of_its_element": {"Y 4d": 1.11, "Sc 3d": 0.95}}, "ground_state": {"method": "r²SCAN", "program": "our DFT code", "energy_above_hull_meV_per_atom": 85, "magnetic_order": "antiferromagnetic"}, "notes_on_the_results": {"notes": ["Within 1.5 eV of the Fermi level the density of states, per eV and atom and averaged over about 0.1 eV, is highest (2.62) at +1.30 eV. Within 1.5 eV of the Fermi level it is lowest (0.75) at −1.40 eV."]}, "run_times": {"this_property": ["Our DFT code, r²SCAN single point with density of states, 2 runs (20 atoms, 8×8×8 k-mesh, 14×14×14 k-mesh for the density of states, spin-polarised): 13 to 21 min each on 16 vCPUs."]}}